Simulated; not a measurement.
{"formula": "Cs3HgCl5", "space_group": "Pnma", "property": "surface energy and band edges", "of": {"face": "(0 1 0)", "termination": "Cs, with Cl at 0.27 Å beneath it as cut"}, "method": {"name": "r²SCAN+rVV10 on a slab, with HSE06 for the band edges that are marked so", "program": "dft", "known_error": "In our tests on ten faces, ionisation energies were on average 0.4 eV off in HSE06 and 0.8 in r²SCAN, and up to 1.1 and 1.7 too low (MgO), and seven faces' affinities 0.3 and 0.4 eV off on average, and up to 0.9 and 1.2; the surface energy is untested."}, "notes": ["The cut breaks 20.7 Cs–Cl (3.32 to 3.97 Å) bonds per nm², for the two new faces together.", "The slab is bare and stoichiometric. A learned potential (PET-OMat) chose its cut and starting positions, from which r²SCAN+rVV10 relaxed it, with its middle held. A reconstruction may have been missed.", "The values leave out spin–orbit coupling.", "The remaining notes are on the crystal's structure and ground state.", "The gap of a halide in r²SCAN+rVV10 is typically 25 to 35% too narrow, by our tests."], "values": {"surface_energy_J_per_m2": 0.28, "ionisation_energy_eV": 5.24, "electron_affinity_eV": 1.91, "ionisation_energy_hse06_eV": 5.79, "electron_affinity_hse06_eV": 1.54, "gap_at_face_eV": 3.34, "tensile_surface_stress_averaged_over_directions_N_per_m": -0.1, "outer_atoms_move_out_from_slab_middle_A": {"Cs": -0.3}}, "structure": {"cell": {"a": 8.689, "b": 10.808, "c": 13.346}, "sites": [["Cs", "4c", 0.0844, 0.25, 0.0504], ["Cs", "8d", 0.0849, 0.0203, 0.3343], ["Hg", "4c", 0.2126, 0.25, 0.6174], ["Cl", "4c", 0.1122, 0.25, 0.7932], ["Cl", "4c", 0.3296, 0.25, 0.2609], ["Cl", "4c", 0.4644, 0.25, 0.9896], ["Cl", "8d", 0.1875, 0.5452, 0.0697]], "relaxed_in": "r²SCAN+rVV10", "starting_structure": "a calculated one from the Materials Project", "slab": {"atoms": 72, "thickness_A": 21.6, "surface_cell": {"a": 8.69, "b": 13.35, "gamma": 90.0}}}, "ground_state": {"method": "r²SCAN+rVV10", "program": "dft", "energy_above_hull_meV_per_atom": 8, "magnetic_order": "none"}, "run_times": {"this_property": ["The learned potential PET-OMat, first guess at the structure, which DFT may not use (36 atoms): 16 s on 4 vCPUs (AMD EPYC).", "The learned potential PET-OMat, screening and relaxations of candidate slabs, 4 runs: from 64 s (at most 128 atoms, 1 face) to 13 min (at most 128 atoms, 13 faces) on 16 vCPUs, summing to 20 min.", "r²SCAN+rVV10 relaxation in a fixed cell, 10 runs (cell with vacuum): from 36 s to 2.5 min (both of those: 72 atoms, 4 k-points, 6 steps) on 16 vCPUs, summing to 13 min.", "r²SCAN+rVV10 single point, 17 runs: from 7 s (36 atoms, 18 k-points) to 2.9 min (108 atoms, 6 k-points, cell with vacuum) on 16 vCPUs, summing to 16 min.", "r²SCAN+rVV10 single point (36 atoms, 2 k-points, cell with vacuum): 51 s on 4 vCPUs (Intel Xeon).", "r²SCAN+rVV10 single point with band energies, 6 runs: from 11 s (36 atoms, 8 k-points, bands at 1 k-point) to 4.8 min (108 atoms, 6 k-points, bands at 14 k-points, cell with vacuum) on 16 vCPUs, summing to 14 min.", "HSE06 single point (36 atoms, 4 k-points): 23 s on 32 vCPUs (AMD EPYC).", "HSE06 single point, 5 runs (cell with vacuum): from 63 s (36 atoms, 2 k-points) to 3.6 min (72 atoms, 2 k-points) on 16 vCPUs, summing to 11 min.", "Together these used 20 vCPU-hours.", "These runs were for 5 cuts of its faces together."]}}